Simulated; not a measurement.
{"formula": "VRuIrZn", "space_group": "F-43m", "property": "Mössbauer parameters", "of": {"nucleus": "193Ir"}, "method": {"name": "r²SCAN", "program": "dft", "known_error": "In our tests its isomer shifts missed 7 measured ones by 0.12 mm/s on average, of a range of 2.5, but none was in an alloy."}, "notes": ["The parameters are for atoms at rest. They are calculated with harder PAW data than usual. Velocities are for the γ ray of 73 keV.", "The isomer shift is against Ir metal, from the density at the nucleus by a straight line that is fitted to the measured shifts of 7 sites. So few sites make the known error itself unsure, and five of them are complex ions, which we calculated in salts of our own choice.", "The line was fitted to shifts from −2.26 to +0.26 mm/s, so one outside that range may be further off.", "The values leave out spin–orbit coupling."], "values": {"sites": {"Ir": {"isomer_shift_mm_per_s": 0.37, "quadrupole_splitting_mm_per_s": 0}}}, "structure": {"cell": {"a": 5.979}, "sites": [["V", "4a", 0, 0, 0], ["Ru", "4c", 0.25, 0.25, 0.25], ["Ir", "4d", 0.75, 0.75, 0.75], ["Zn", "4b", 0.5, 0.5, 0.5]], "relaxed_in": "r²SCAN", "starting_structure": "a calculated one from the Alexandria database"}, "ground_state": {"method": "r²SCAN", "program": "dft", "energy_above_hull_meV_per_atom": 0, "magnetic_order": "none"}, "notes_on_the_results": {"notes": ["By Löwdin's projections, Ir's d orbitals hold 8.12 electrons. These counts move charge from anions to cations, so they compare only between sites with like neighbours, and to about 0.03 electron."]}, "run_times": {"this_property": ["r²SCAN single point with electric field gradients, 2 runs (4 atoms, 800 eV cutoff): 44 s (19×19×19 k-mesh) and 1.8 min (27×27×27 k-mesh) on 4 vCPUs (AMD EPYC).", "r²SCAN single point (4 atoms, 16×16×16 k-mesh): 17 s on 4 vCPUs (AMD EPYC).", "Together these used 11 vCPU-minutes."]}}